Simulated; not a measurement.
{"formula": "LaOF", "space_group": "P4/nmm", "property": "point defect", "of": {"defect": "F on O's site"}, "method": {"name": "HSE06 supercell at one k-point, with the atoms held where r²SCAN left them after a search in PBEsol, and corrected for its size", "program": "VASP 6.6.1, with our DFT code for the band gap and the permittivities, and pydefect 0.10.1 for the correction", "known_error": "This sort of defect wasn't checked systematically, but donors' levels deeper than 0.1 eV were 0.3 eV from measured ones on average, and anion vacancies' 0.5 eV."}, "notes": ["Charges from +1 to −1 were calculated, in a supercell of 48 atoms whose images lie 10.0 Å apart. There, at one mean-value k-point, away from Γ, VASP relaxed ten defect structures with PBEsol, and then, with r²SCAN, the best at each charge that the defect held. A relaxation stops, often at its first step in the second functional, once it is predicted to gain under 4 meV more in the first or 8 meV in the second, and that gain is counted. One that runs out of steps may have up to 50 meV left. The size correction (after Kumagai and Oba) uses a static permittivity of 11.1 to 15.7 by axis.", "The remaining notes are on the crystal's structure and ground state.", "The gap in r²SCAN is typically 20 to 30% too narrow, by our tests."], "caution": "Some of these results are doubtful; see the notes after them.", "structure": {"origin_choice": 2, "cell": {"a": 4.076, "c": 5.827}, "sites": [["La", "2c", 0.25, 0.25, 0.2156], ["O", "2a", 0.75, 0.25, 0], ["F", "2b", 0.75, 0.25, 0.5]], "relaxed_in": "r²SCAN", "starting_structure": "a calculated one from the Materials Project"}, "values": {"host_band_gap_eV": 6.36, "stable_charges": null, "transition_levels": [{"charges": "+1/-1", "above_valence_band_eV": null, "below_conduction_band_eV": null}]}, "ground_state": {"method": "r²SCAN", "program": "our DFT code", "energy_above_hull_meV_per_atom": 0, "magnetic_order": "none"}, "notes_on_the_results": {"notes": ["VASP then ran HSE06 on three of the defect's structures and on the perfect cell, with the atoms held. Those are the states that were stable in r²SCAN or might become so, and the hybrid hasn't tested any other charge. The valence-band top is the perfect cell's highest level, moved by r²SCAN's step from its k-point to the true top, and the gap of 6.4 eV is HSE06's by our DFT code.", "The study in r²SCAN has these doubts. At a charge of 0 the electron settles on La, whose empty 4f levels r²SCAN puts too low, so that charge's energy and levels aren't settled. Whether a charge more negative than 0 is stable isn't known, since that turns on an energy that this method can't give. The hybrid ran only on its structures, so a level beside a charge of 0 isn't settled here either.", "As the Fermi level rises through the gap, the defect's charge seems to go from +1 to −1. (+1/−1) isn't settled: at a charge of 0, the study in r²SCAN, with self-interaction taken out, traps its electron, and the hybrid binds it less than that study does, and by under 0.6 eV if at all, on a structure from that study. Whatever that state's energy, the charges +1 and −1 cross 5.56 eV above the valence-band top and 0.81 eV below the conduction-band bottom, so the donor level is at least that deep. The charge of −1 may not be stable at all, since the state at a charge of 0 may lie lower.", "Counting from the valence-band top, the study from r²SCAN's energies, in the same gap, has (+1/0) at 5.35 eV; (0/−1) unsettled at 5.56 eV. That study's energy at a charge of 0 isn't plain r²SCAN's, whose self-interaction tends to spread a carrier. The trapped electron's energy is taken from its orbital, as calculated in the same structure without that carrier. Not all of that study's levels are settled.", "At a charge of +1, it has 4 La at 2.51 Å, 4 O at 2.83 Å and 2 F at 2.83 Å, where O had 4 La at 2.39 Å, 4 O at 2.88 Å and 2 F at 2.91 Å. At a charge of −1, it has 4 F at 2.46 to 2.83 Å, 3 La at 2.56 to 2.62 Å and 3 O at 2.60 to 2.80 Å, where O had 4 La at 2.39 Å, 4 O at 2.88 Å and 2 F at 2.91 Å (of which 1 La is now 4.61 Å away, 2 O are now 4.43 Å away and 1 F is now 4.66 Å away), and lies 2.2 Å off the site.", "With self-interaction taken out, the study in r²SCAN traps an electron 1.01 eV from the conduction-band bottom, at a charge of 0. Methods can differ by half an eV or more on such a carrier, even on one structure.", "Much of the conduction-band bottom lies on La, whose 4f levels r²SCAN misplaces, so the defect's levels are less sure than usual. At a charge of −1 the extra electrons spread widely from each of the search's usual starting structures that settled in PBEsol, whose conduction band lies too low. So four distorted starting structures were relaxed again at a k-point where that band lies 0.08 eV higher. The lowest structure that kept those electrons localised was relaxed in r²SCAN at the usual k-point, and kept them there too.", "These further numbers aren't settled. A state at a charge of 0 isn't counted, since a carrier is bound less than in r²SCAN with its self-interaction taken out. If it is counted, then by HSE06's own states, at +1, 0 and −1, the metastable (+1/0) lies 0.18 eV below the conduction-band bottom.", "At a charge of −1 it has moved so far that it is really an interstitial beside a vacancy. Only the nearest neighbours are listed, so longer bonds may be left out.", "HSE06 often makes so wide a gap too narrow, by a few tenths of an eV or, in the widest, by over 2 eV, so levels may lie further from one edge or both than is given, and one just inside the true gap may be missed."]}, "run_times": {"this_property": ["Our DFT code, r²SCAN single point (6 atoms, 96 k-points): 8 s on 4 vCPUs (Intel Xeon).", "Our DFT code, HSE06 single point with band energies (6 atoms, 64 k-points, bands at 4 k-points): 23 s on 16 vCPUs (AMD EPYC).", "Our DFT code, r²SCAN single point with band energies (6 atoms, 245 k-points, bands at 4 k-points): 9 s on 4 vCPUs (Intel Xeon).", "Our DFT code, r²SCAN DFPT Γ-point phonons, permittivity and Born charges with their ground state (6 atoms, 96 k-points, further k-points of its own for the field's response): 34 s on 4 vCPUs (Intel Xeon).", "pydefect, finite-size charge corrections, 15 runs: 2 to 3 s each on 4 vCPUs, summing to 37 s.", "Its runs, timed or not, include those on the perfect crystal, and the semilocal search for the defect's structures."]}}